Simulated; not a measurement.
{"formula": "Ti7P2S2", "space_group": "Imm2", "property": "plasma frequency and Fermi velocity", "method": {"name": "r²SCAN", "program": "The DFT code and BoltzTraP2 26.3.1", "known_error": "In our tests on 28 metals, its plasma frequencies missed the measured ones by 13% in the median and were mostly too high, most of all in the magnets Fe and FeSn, at 1.7 and 2.6 times the measured."}, "notes": ["BoltzTraP2 interpolated the bands from 249 irreducible k-points. The sums over the Fermi surface are at 300 K, without spin–orbit coupling. The plasma frequency is Drude's, unscreened. All electrons are taken to have one mean free path λ, which isn't calculated. Correlations that make electrons heavier are left out.", "These are the figures of the magnetic order that is given, and can change much with that order."], "caution": "The crystal's structure or ground state is in some doubt; see the notes after the results.", "structure": {"cell": {"a": 3.337, "b": 12.59, "c": 7.675}, "sites": [["Ti", "2a", 0, 0, 0], ["Ti", "4d", 0, 0.1161, 0.405], ["Ti", "4d", 0, 0.3199, 0.628], ["Ti", "4d", 0, 0.3561, 0.2364], ["P", "2a", 0, 0, 0.6675], ["P", "2b", 0, 0.5, 0.7502], ["S", "4d", 0, 0.2389, 0.9271]], "relaxed_in": "r²SCAN", "starting_structure": "a calculated one from the Alexandria database"}, "values": {"plasma_frequency_eV": 2.26, "rms_fermi_velocity_1e5_m_per_s": 2.38, "resistivity_times_mean_free_path_1e-16_ohm_m2": 24.1, "lowest_plasma_frequency_eV": 1.76, "highest_plasma_frequency_eV": 2.5, "resistivity_times_mean_free_path_along_best_axis_1e-16_ohm_m2": 20.3, "resistivity_times_mean_free_path_along_worst_axis_1e-16_ohm_m2": 37.7, "spin_polarisation_of_current_percent": 4}, "ground_state": {"method": "r²SCAN", "program": "dft", "energy_above_hull_meV_per_atom": 68, "magnetic_order": "ferromagnetic", "kind_of_order_is_decided_in_this_method": false}, "notes_on_the_results": {"notes": ["The plasma frequency is 2.50 eV along a, 2.45 along c and 1.76 along b, with a root mean square of 2.26.", "The resistivity times λ is 20.3 × 10⁻¹⁶ Ω m² along a, 20.4 along c and 37.7 along b, with a harmonic mean of 24.1.", "The mean plasma frequency is 1.63 eV for the majority spin and 1.57 eV for the minority spin, which add in squares. In these sums the two spins have 0.24 and 0.26 states per eV and atom, with root-mean-square velocities of 2.48 and 2.29 × 10⁵ m/s. With one relaxation time, the current's spin polarisation is 4%, in favour of the majority spin.", "The remaining notes are on the crystal's structure and ground state.", "The magnetic order is undecided, since the lowest states are too close to rank with confidence. DFT often gives a metal weak moments that the real one lacks, so this one's may not be real."]}, "run_times": {"this_property": ["r²SCAN single point with band energies, 3 runs (11 atoms, 540 k-points, spin-polarised): from 33 s (bands at 87 k-points) to 49 s (bands at 320 k-points) on 16 vCPUs (AMD EPYC), summing to 2.1 min.", "BoltzTraP2, band interpolation and Boltzmann transport, 2 runs (11 atoms, 16 bands): 4 s (87 irreducible k-points) and 5 s (249 irreducible k-points) on 4 vCPUs (AMD EPYC).", "Together these used 34 vCPU-minutes."]}}